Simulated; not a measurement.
{"material": "amorphous Ta₆₄Zr₂₆Al₁₀ oxide", "nominal_atomic_percent": {"Al": 3.06, "O": 69.42, "Ta": 19.57, "Zr": 7.95}, "how_its_cells_were_made": "The learned potential PET-MAD-S 1.6 cooled 6 melts of about 99 atoms (starting temperature 4200 to 4500 K) at 93 to 99 K/ps, with its pressure corrected to DFT's, to 45% of their starting temperature, and then to 300 K in a few ps. VASP, in r²SCAN+rVV10 without spin, then relaxed each glass's atoms and volume at 0 K. Springs kept the hot anions from pairing. So fast a quench leaves more disorder than a real glass has, and the composition may really crystallise or unmix.", "cells": 6, "density": {"method": "The volume that VASP's r²SCAN+rVV10 gave after the learned potential's quench.", "known_error": "It was 4% from the measured density (root mean square) in 45 oxide glasses and dense films.", "g_per_cm3": 6.91}, "thermal_conductivity": {"method": "Calculated by the harmonic theory of Allen and Feldman, in r²SCAN+rVV10 without spin, by our plane-wave PAW DFT code. That relaxed each cell's atoms again at its volume, to 0.003 eV/Å, and found its force constants by perturbation theory, at 500 eV and Γ. They were interpolated to 4×4×4 wavevectors, with the long-ranged forces of the Born charges. A mode's diffusivity sums its couplings to the others by the heat flux, and we gave that sum's delta function a Gaussian's standard deviation of 1.1 to 1.2 meV, which is four spacings of the lower half of the modes. The modes have Bose–Einstein statistics, and the structure is frozen at every temperature. Anharmonicity, the long free paths of sound waves, any electrons' heat and a film's interfaces are left out.", "known_error": "It usually reads low, and it failed its check on films. For about 55 bulk oxide glasses at room temperature, it gave a median 0.8 of the measured value, and 0.65 to 1.1 for eight in ten. About a quarter of those were measured as diffusivities, which we multiplied by our own heat capacities. For 19 oxide and nitride films the median was 0.8 too, but that range was 0.5 to 1.6, and it predicted the changes between one laboratory's films no better than assuming none. In–Zn and In–Ga–Zn oxides read 0.45 to 0.75, and no oxide of Hf or Zr could be checked. Other temperatures are nearly unchecked, and the cold values can be much lower still, as Si₃N₄'s was at 100 K.", "numerical_tests": "In tests on three to fourteen oxide cells each, other k-points, a higher cutoff or HSE06 moved the value at 300 K by under 2%. Twice the atoms moved Al₂O₃'s by 2%, and SiO₂'s by −1 ± 8%. VASP's force constants, with our own sum, agreed within 3% in two cells.", "cautions": ["Some of these results are doubtful; see the notes after them."], "at_300_k_w_per_m_k": 0.756, "its_standard_error_over_the_cells": 0.01, "by_cell_at_300_k_w_per_m_k": {"1": 0.756, "2": 0.785, "3": 0.724, "4": 0.745, "5": 0.734, "6": 0.795}, "thermal_diffusivity_at_300_k_mm2_per_s": 0.326, "by_temperature_w_per_m_k": {"100 K": 0.378, "150 K": 0.52, "200 K": 0.624, "250 K": 0.7, "300 K": 0.756, "400 K": 0.83, "500 K": 0.872, "600 K": 0.899}, "notes_on_the_results": {"cautions": ["In cells 2 and 4, some interpolated modes away from Γ are imaginary, and are left out."]}}, "minimum_thermal_conductivity": {"method": "Cahill and Pohl's formula, for comparison, with the speeds of sound from Voigt's averages of VASP's r²SCAN+rVV10 elastic constants. For those a learned potential proposed how the ions follow a strain.", "known_error": "For about 75 oxides and nitrides, the value at 300 K was a median 1.0 times the measured one, and 0.7 to 1.6 for eight in ten. Such cells' Young's moduli average about a fifth under the measured ones, so the speeds are probably a tenth low.", "longitudinal_and_transverse_speeds_km_per_s": [4.49, 2.43], "at_300_k_w_per_m_k": 0.85, "at_high_temperature_w_per_m_k": 0.93}, "thermodynamics": {"method": "Our harmonic sums over the same r²SCAN+rVV10 modes of our DFT code, at constant volume.", "known_error": "They weren't checked against measurements. They leave out anharmonicity, expansion, the glass transition and the configurational entropy.", "heat_capacity_j_per_g_k": {"100 K": 0.139, "150 K": 0.208, "200 K": 0.263, "250 K": 0.304, "300 K": 0.335, "400 K": 0.376, "500 K": 0.401, "600 K": 0.416}, "vibrational_entropy_at_300_k_j_per_k_and_mole_of_atoms": 19.5, "zero_point_energy_mev_per_atom": 72.6}, "vibrations": {"method": "Our sums over the same harmonic r²SCAN+rVV10 modes and Allen–Feldman diffusivities of our DFT code, with the cells pooled. A participation ratio is 1 where all atoms share a mode's energy equally.", "known_error": "They weren't checked against measurements. In four cells of various glasses, VASP's wavenumbers agreed within about 5 cm⁻¹ (root mean square). So small a cell describes the lowest band poorly, and overstates a localised mode's participation ratio.", "columns": ["per cent of the modes", "their mean diffusivity in mm²/s", "per cent of the conductivity at 300 K", "their mean participation ratio at Γ", "per cent of the infrared intensity at Γ, by the Born charges of every cell"], "by_wavenumber_per_cm": {"0 to 100": [9.8, 0.527, 21.4, 0.23, 0.8], "100 to 200": [16.9, 0.36, 24.4, 0.34, 4.0], "200 to 300": [16.4, 0.315, 19.1, 0.4, 13.1], "300 to 400": [14.1, 0.291, 13.6, 0.38, 16.9], "400 to 500": [12.7, 0.237, 8.7, 0.29, 15.3], "500 to 600": [8.9, 0.215, 4.6, 0.21, 16.5], "600 to 700": [8.3, 0.239, 3.9, 0.21, 18.0], "700 to 800": [4.9, 0.285, 2.2, 0.22, 8.3], "800 to 900": [4.4, 0.292, 1.6, 0.19, 4.2], "900 to 1000": [3.4, 0.174, 0.6, 0.12, 2.8], "1000 to 1100": [0.2, 0.018, 0.0, 0.03, 0.2]}}, "dielectric_response": {"method": "Perturbation theory in r²SCAN+rVV10 by our DFT code, on a shifted 2×2×2 mesh, with the ions' part from the harmonic modes at Γ. One soft mode can dominate that part in a cell, so these are medians over every cell.", "known_error": "These weren't themselves checked against measurements. In 356 oxide cells both constants were a median 2% above those of a method in VASP, whose static constant erred by about 25% against measured oxides. That one was 1.6 to 1.8 times too high for five of nine films with much La or Zr, and only 0.4 to 0.6 of the four highest measured constants, those of Nb₂O₅, SrTa₂O₆, LaLuO₃ and a bismuth borate.", "electronic_dielectric_constant": 4.32, "static_dielectric_constant": 19.6, "mean_born_charges_e": {"Al": 3.27, "O": -2.46, "Ta": 6.02, "Zr": 5.42}}, "run_times": ["r²SCAN+rVV10 relaxation, perturbation theory with a field and Allen–Feldman sums in our DFT code, 6 runs (98 to 102 atoms): 510 to 759 s each on 16 vCPUs (AMD EPYC)."]}